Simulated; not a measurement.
{"material": "Fm-3m YH₂(111) on I4/mcm Ta₅Si₃(110)", "family": "joints between two conductors", "design": {"substrate": "Ta5Si3", "film": "YH2", "fit": 1}, "method": "One abrupt interface between two stoichiometric slabs in vacuum, at 0 K, with the film strained to the substrate. Each crystal was relaxed beforehand in r²SCAN+rVV10 in VASP. The learned potential PET-MAD ranked its faces and endings, and with D3 chose the arrangement, and but for a ferromagnet set the film's thinning and inner displacements and each slab's far face, which DFT holds as they are. r²SCAN+rVV10 in our DFT code (PAW, 480 eV, dipole correction) relaxed up to 6 Å on each side of the interface, and the same atoms of each slab alone, for up to three pairs of endings. The values are those of the pair with the highest work of separation less what its two cuts cost in the potential.", "check_against_measurements": {"summary": "The works were compared with published values for 30 pairs. The 6 pairs of solid elements, whose values rest on estimated surface energies, were 0.27 J/m² off (root mean square), but the 24 of a metal on a carbide, nitride or boride, mostly measured as liquid drops and then raised by 28% (the median by which the solid metals' calculated surface energies exceed their liquids' measured surface tensions), were 1.3 J/m² too high on average, and their differences hardly beat predicting none (1.15 against 1.26 J/m²). The work functions of 41 faces, nearly all of elements, were 0.31 eV off, and 0.11 eV too low on average. Works between other compounds, and the distance, are unchecked. About a fifth of the library was added after this comparison: most of its magnets, ordered alloys and semimetals, every crystal of over 24 atoms, and those with Pr, Nd or a noble gas.", "properties": {"work of separation": {"bar": "missed, with an error in a change of 1.18 J/m², against a bar of 0.45 and 1.44 for predicting no change", "least_change_taken_as_resolved": "1.45 J/m²"}, "contact potential": {"bar": "missed, with an error in a change of 0.41 eV, against a bar of 0.30 and 0.82 for predicting no change", "least_change_taken_as_resolved": "0.45 eV"}}}, "warnings": ["Nothing tests whether the two crystals would react, or whether this interface could be grown. Other faces, endings or oxygen contents can give very different values."], "caution": "Some of these results are doubtful; see the notes after them.", "substrate": {"formula": "Ta5Si3", "space_group": "I4/mcm", "lattice_lengths_A": [9.935, 9.935, 5.081], "face": "(110)", "cells_in_the_ending": 1, "outer_planes_before_relaxing": "Ta₂Si, Ta₂ at 1.1 Å, Ta₂Si₂ at 2.5 Å", "bare_work_function_eV": 4.11}, "film": {"formula": "YH2", "space_group": "Fm-3m", "lattice_lengths_A": [5.192, 5.192, 5.192], "face": "(111)", "cells_in_the_ending": 1, "outer_planes_before_relaxing": "H, Y at 0.7 Å, H at 1.5 Å, H at 3.0 Å", "bare_work_function_eV": 2.87}, "fit": "12 cells of YH₂(111) on 4 of Ta₅Si₃(110), with [10-1] along [1-1-1], in 142.8 Å² and 272 atoms; the film is strained by +2.6% and −0.7% in the plane and −0.1% along its normal", "values": {"work_of_separation_J_per_m2": 2.3, "shortest_distance_across_A": 1.9, "contact_potential_eV": -1.24}, "standard_errors": {"contact_potential_eV": 0.06}, "definitions": {"work_of_separation_J_per_m2": "The energy to part the interface into two relaxed slabs, with the film still strained.", "shortest_distance_across_A": "The shortest distance between an atom of the substrate and one of the film.", "contact_potential_eV": "The film's work function less the substrate's, on the bare faces that join.", "standard_errors": "Rough allowances for tied endings, a field in a slab or charge in r²SCAN's bands. They aren't statistical, and leave out the method's own error."}, "search": ["the learned potential PET-MAD, with D3's dispersion, relaxed 30 placings of 3 pairs of endings, and has a work of separation of 2.62 J/m² for this one", "Ta₅Si₃ ends, before relaxing and in one cell of its face, in Ta₂Si, Ta₂ at 1.1 Å, Ta₂Si₂ at 2.5 Å", "YH₂ ends, before relaxing and in one cell of its face, in H, Y at 0.7 Å, H at 1.5 Å, H at 3.0 Å"], "other_endings": ["in the same DFT with Ta₅Si₃ ending in Ta₂, Ta₂Si at 1.0 Å, Si₂ at 2.1 Å, which ranks 0.02 J/m² behind: contact potential −1.36 eV and work of separation 2.29 J/m²", "in the same DFT with Ta₅Si₃ ending in Si₂, Ta₂Si at 1.1 Å, Ta₂ at 2.1 Å, which ranks 0.36 J/m² behind: contact potential −2.07 eV and work of separation 1.94 J/m²", "another pair of endings ties with the first, in this ranking or in the potential's alone, so its values could have come first"], "bonding": "shortest distance across 1.90 Å (H–Ta, the film's atom first); contacts within 1.17 times their covalent radii and 0.7 Å of both atoms' shortest: H–Ta 7.0 per nm² at 1.90–2.00 Å, Y–Si 4.9 per nm² at 2.75–3.40 Å, Y–Ta 4.9 per nm² at 3.28–3.68 Å", "structure": {"cell_A": [[-2.54, 7.025, 0.0], [-17.782, -7.025, 0.0], [0.0, 0.0, 38.4]], "symbols": "Si Si Ta Ta Si Ta Ta Ta Ta Si Si Ta Ta Si Ta Ta Si Si Ta Ta Si Ta Ta Ta Ta Si Si Ta Ta Si Ta Ta Si Si Ta Ta Si Ta Ta Ta Ta Si Si Ta Ta Si Ta Ta Si Si Ta Ta Si Ta Ta Ta Ta Si Si Ta Ta Si Ta Ta Si Si Ta Ta Si Ta Ta Ta Ta Si Si Ta Ta Si Ta Ta Si Si Ta Ta Si Ta Ta Ta Ta Si Si Ta Ta Si Ta Ta Si Si Ta Ta Si Ta Ta Ta Ta Si Si Ta Ta Si Ta Ta Si Si Ta Ta Si Ta Ta Ta Ta Si Si Ta Ta Si Ta Ta H Y H H Y H H Y H H Y H H Y H H Y H H Y H H Y H H Y H H Y H H Y H H Y H H Y H H Y H H Y H H Y H H Y H H Y H H Y H H Y H H Y H H Y H H Y H H Y H H Y H H Y H H Y H H Y H H Y H H Y H H Y H H Y H H Y H H Y H H Y H H Y H H Y H H Y H H Y H H Y H H Y H H Y H H Y H H Y H H Y H H Y H H Y H H Y H", "substrate_atoms": 128, "positions_from_the_learned_potential_A": [[-13.97, -0.0, 6.55], [-11.43, 0.0, 6.55], [-7.61, -2.06, 7.6], [-10.15, 2.07, 7.6], [-10.16, -3.51, 7.62], [-12.7, 1.03, 8.64], [-10.16, -1.03, 8.64], [-8.89, 3.51, 10.05], [-8.9, -3.51, 10.04], [-7.62, -1.19, 10.05], [-10.17, 1.19, 10.05], [-10.16, -1.01, 11.49], [-12.7, 1.02, 11.49], [-10.16, -3.51, 12.37], [-10.16, 2.07, 12.54], [-7.62, -2.07, 12.54], [-11.43, 0.0, 13.56], [-13.97, 0.0, 13.56], [-10.16, -2.08, 14.57], [-12.69, 2.07, 14.56], [-10.16, 3.52, 14.75], [-10.15, 1.01, 15.66], [-7.63, -0.99, 15.64], [-11.43, 3.5, 17.07], [-8.9, 3.57, 17.08], [-10.2, -1.21, 17.06], [-12.67, 1.15, 17.03], [-7.69, -0.95, 18.48], [-10.11, 0.95, 18.58], [-10.22, 3.51, 19.48], [-12.7, 1.86, 19.45], [-10.15, -2.22, 19.44], [-8.89, -0.0, 6.55], [-6.35, 0.0, 6.55], [-5.07, 4.96, 7.6], [-5.07, 2.07, 7.6], [-7.62, 3.51, 7.62], [-7.62, 1.03, 8.64], [-5.07, -1.03, 8.64], [-3.81, 3.51, 10.05], [-6.36, 3.51, 10.04], [-5.08, 5.83, 10.05], [-5.08, 1.19, 10.05], [-5.08, -1.01, 11.49], [-7.62, 1.02, 11.49], [-7.62, 3.51, 12.37], [-5.08, 2.07, 12.54], [-5.08, 4.95, 12.54], [-6.35, -0.0, 13.56], [-8.89, 0.0, 13.56], [-7.62, 4.96, 14.56], [-7.62, 2.09, 14.56], [-5.08, 3.54, 14.76], [-5.09, 1.05, 15.62], [-2.54, -0.99, 15.66], [-6.35, 3.57, 17.09], [-3.82, 3.55, 17.11], [-5.05, -1.14, 17.0], [-7.62, 1.25, 17.05], [-2.58, -0.96, 18.58], [-5.13, 1.03, 18.48], [-5.09, 3.52, 19.54], [-7.64, 2.33, 19.41], [-5.25, -1.8, 19.42], [-3.81, -0.0, 6.55], [-1.27, 0.0, 6.55], [-17.78, -2.06, 7.6], [-17.77, -4.96, 7.6], [-2.54, 3.51, 7.62], [-2.54, 1.03, 8.64], [-2.53, 5.99, 8.64], [-16.51, -3.51, 10.05], [-1.27, 3.51, 10.04], [-17.79, -1.19, 10.05], [-17.79, -5.83, 10.05], [-2.54, 6.01, 11.49], [-2.54, 1.02, 11.49], [-2.54, 3.51, 12.37], [-17.78, -4.95, 12.54], [-17.78, -2.07, 12.54], [-1.27, 0.0, 13.56], [-3.81, 0.0, 13.56], [-2.54, 4.96, 14.58], [-2.54, 2.08, 14.58], [-17.8, -3.51, 14.72], [-17.8, -5.99, 15.65], [-17.76, -1.04, 15.65], [-19.06, -3.49, 17.02], [-16.5, -3.54, 16.99], [-2.55, 5.88, 17.07], [-2.56, 1.21, 17.08], [-17.68, -0.92, 18.61], [-17.81, -6.11, 18.73], [-17.72, -3.47, 19.25], [-2.61, 2.17, 19.49], [-2.44, 4.98, 19.47], [-19.05, -0.0, 6.55], [-16.51, 0.0, 6.55], [-12.7, -2.06, 7.6], [-12.69, -4.96, 7.6], [-15.24, -3.51, 7.62], [-15.24, -6.0, 8.64], [-15.24, -1.03, 8.64], [-11.43, -3.51, 10.05], [-13.98, -3.51, 10.04], [-12.7, -1.19, 10.05], [-15.25, 1.19, 10.05], [-15.24, -1.01, 11.49], [-15.24, -6.01, 11.49], [-15.24, -3.51, 12.37], [-12.7, -4.95, 12.54], [-12.7, -2.07, 12.54], [-16.51, -0.0, 13.56], [-19.05, 0.0, 13.56], [-15.24, -2.09, 14.55], [-15.24, -4.96, 14.56], [-12.7, -3.53, 14.75], [-15.23, 0.99, 15.63], [-12.7, -1.05, 15.64], [-13.95, -3.58, 17.08], [-11.43, -3.56, 17.08], [-15.21, -1.26, 17.03], [-15.29, -5.87, 17.02], [-12.71, -1.03, 18.53], [-15.23, 0.92, 18.44], [-12.63, -3.56, 19.53], [-15.18, -5.08, 19.44], [-15.2, -2.28, 19.43], [-3.13, 6.25, 31.85], [-18.94, 0.0, 30.93], [-19.29, -2.13, 30.26], [-18.94, 0.01, 28.73], [-19.29, -2.12, 27.97], [-3.13, 6.29, 27.23], [-19.25, -2.13, 25.73], [-3.08, 6.26, 25.0], [-18.91, 0.09, 24.21], [-2.98, 6.23, 22.79], [-18.95, 0.09, 21.88], [-19.49, -2.04, 21.29], [-4.19, -0.19, 31.85], [-2.21, 0.59, 30.93], [-5.11, 5.48, 30.26], [-2.21, 0.6, 28.73], [-5.1, 5.49, 27.97], [-4.18, -0.15, 27.23], [-5.08, 5.45, 25.72], [-4.17, -0.19, 24.98], [-2.18, 0.55, 24.2], [-4.15, -0.26, 22.71], [-2.13, 0.27, 21.92], [-5.01, 5.32, 22.82], [-1.86, 2.73, 31.85], [-17.67, -3.51, 30.93], [-18.02, -5.64, 30.26], [-17.66, -3.5, 28.73], [-18.02, -5.63, 27.97], [-1.86, 2.77, 27.23], [-17.99, -5.67, 25.72], [-1.81, 2.72, 24.99], [-17.65, -3.41, 24.24], [-1.71, 2.68, 22.79], [-17.67, -3.34, 22.0], [-1.05, 1.35, 20.33], [-5.46, 3.32, 31.85], [-3.48, 4.1, 30.93], [-3.84, 1.97, 30.26], [-3.48, 4.11, 28.73], [-3.83, 1.98, 27.97], [-5.45, 3.36, 27.23], [-3.8, 1.91, 25.71], [-5.43, 3.25, 25.01], [-3.43, 4.09, 24.37], [-5.35, 3.0, 22.76], [-3.44, 3.97, 22.17], [-3.39, 1.92, 21.28], [-9.05, 3.91, 31.85], [-7.08, 4.68, 30.93], [-7.44, 2.56, 30.26], [-7.08, 4.69, 28.73], [-7.43, 2.56, 27.97], [-9.05, 3.95, 27.23], [-7.43, 2.53, 25.71], [-9.05, 3.93, 24.98], [-7.04, 4.67, 24.32], [-8.91, 3.88, 22.76], [-6.87, 4.49, 22.12], [-7.46, 2.37, 21.35], [-10.11, -2.53, 31.85], [-8.14, -1.75, 30.93], [-11.04, 3.14, 30.26], [-8.14, -1.75, 28.73], [-11.03, 3.15, 27.97], [-10.11, -2.49, 27.23], [-11.04, 3.19, 25.71], [-10.12, -2.39, 25.02], [-8.11, -1.69, 24.22], [-10.11, -2.18, 22.82], [-8.09, -1.76, 21.91], [-11.0, 3.26, 22.78], [-7.78, 0.39, 31.85], [-5.81, 1.17, 30.93], [-6.17, -0.96, 30.26], [-5.81, 1.18, 28.73], [-6.16, -0.95, 27.97], [-7.78, 0.43, 27.23], [-6.15, -0.97, 25.7], [-7.76, 0.42, 24.93], [-5.78, 1.14, 24.17], [-7.79, 0.37, 22.63], [-5.66, 1.03, 21.68], [-5.86, -1.25, 21.21], [-11.38, 0.98, 31.85], [-9.41, 1.76, 30.93], [-9.77, -0.37, 30.26], [-9.41, 1.77, 28.73], [-9.76, -0.37, 27.97], [-11.38, 1.02, 27.23], [-9.75, -0.31, 25.71], [-11.39, 1.05, 25.0], [-9.4, 1.8, 24.2], [-11.45, 1.02, 22.76], [-9.54, 1.82, 21.92], [-9.87, -0.86, 20.85], [-14.98, 1.56, 31.85], [-13.01, 2.34, 30.93], [-13.37, 0.22, 30.26], [-13.01, 2.35, 28.73], [-13.36, 0.22, 27.97], [-14.98, 1.6, 27.23], [-13.38, 0.27, 25.71], [-15.02, 1.63, 25.02], [-13.02, 2.48, 24.41], [-15.04, 1.76, 22.78], [-13.08, 2.74, 22.26], [-13.23, 0.87, 21.1], [-16.04, -4.88, 31.85], [-14.07, -4.1, 30.93], [-16.96, 0.8, 30.26], [-14.07, -4.09, 28.73], [-16.96, 0.8, 27.97], [-16.04, -4.84, 27.23], [-16.97, 0.83, 25.72], [-16.05, -4.81, 24.99], [-14.09, -3.96, 24.36], [-16.12, -4.75, 22.76], [-14.11, -3.78, 22.16], [-14.64, -5.72, 21.23], [-13.71, -1.95, 31.85], [-11.74, -1.17, 30.93], [-12.1, -3.3, 30.26], [-11.74, -1.16, 28.73], [-12.09, -3.29, 27.97], [-13.71, -1.91, 27.23], [-12.11, -3.21, 25.72], [-13.73, -1.81, 24.96], [-11.76, -1.01, 24.23], [-13.87, -1.53, 22.68], [-11.87, -0.96, 21.8], [-12.2, -2.94, 22.83], [-17.31, -1.36, 31.85], [-15.34, -0.58, 30.93], [-15.69, -2.71, 30.26], [-15.34, -0.57, 28.73], [-15.69, -2.71, 27.97], [-17.31, -1.32, 27.23], [-15.68, -2.65, 25.72], [-17.29, -1.28, 24.95], [-15.36, -0.41, 24.18], [-17.29, -1.19, 22.65], [-15.37, -0.15, 21.67], [-15.61, -2.34, 21.32]], "relaxed_positions_A": [[-13.97, -0.0, 6.55], [-11.43, 0.0, 6.55], [-7.61, -2.06, 7.6], [-10.15, 2.07, 7.6], [-10.16, -3.51, 7.62], [-12.7, 1.03, 8.64], [-10.16, -1.03, 8.64], [-8.89, 3.51, 10.05], [-8.9, -3.51, 10.04], [-7.62, -1.19, 10.05], [-10.17, 1.19, 10.05], [-10.16, -1.01, 11.49], [-12.7, 1.02, 11.49], [-10.16, -3.51, 12.37], [-10.16, 2.07, 12.54], [-7.62, -2.07, 12.54], [-11.43, 0.0, 13.56], [-13.97, 0.0, 13.56], [-10.15, -2.07, 14.58], [-12.7, 2.05, 14.57], [-10.17, 3.51, 14.74], [-10.14, 1.01, 15.67], [-7.63, -1.01, 15.64], [-11.43, 3.5, 17.06], [-8.9, 3.56, 17.06], [-10.19, -1.22, 17.08], [-12.7, 1.15, 17.06], [-7.7, -0.94, 18.49], [-10.11, 0.96, 18.6], [-10.18, 3.53, 19.44], [-12.66, 1.92, 19.47], [-10.15, -2.2, 19.45], [-8.89, -0.0, 6.55], [-6.35, 0.0, 6.55], [-5.07, 4.96, 7.6], [-5.07, 2.07, 7.6], [-7.62, 3.51, 7.62], [-7.62, 1.03, 8.64], [-5.07, -1.03, 8.64], [-3.81, 3.51, 10.05], [-6.36, 3.51, 10.04], [-5.08, 5.83, 10.05], [-5.08, 1.19, 10.05], [-5.08, -1.01, 11.49], [-7.62, 1.02, 11.49], [-7.62, 3.51, 12.37], [-5.08, 2.07, 12.54], [-5.08, 4.95, 12.54], [-6.35, 0.0, 13.56], [-8.89, 0.0, 13.56], [-7.61, 4.97, 14.56], [-7.64, 2.08, 14.56], [-5.08, 3.54, 14.76], [-5.09, 1.06, 15.64], [-2.55, -0.98, 15.66], [-6.35, 3.59, 17.09], [-3.82, 3.54, 17.1], [-5.08, -1.14, 17.02], [-7.61, 1.26, 17.05], [-2.62, -0.95, 18.55], [-5.08, 1.02, 18.51], [-5.11, 3.53, 19.52], [-7.63, 2.3, 19.43], [-5.25, -1.82, 19.45], [-3.81, -0.0, 6.55], [-1.27, 0.0, 6.55], [-17.78, -2.06, 7.6], [-17.77, -4.96, 7.6], [-2.54, 3.51, 7.62], [-2.54, 1.03, 8.64], [-2.53, 5.99, 8.64], [-16.51, -3.51, 10.05], [-1.27, 3.51, 10.04], [-17.79, -1.19, 10.05], [-17.79, -5.83, 10.05], [-2.54, 6.01, 11.49], [-2.54, 1.02, 11.49], [-2.54, 3.51, 12.37], [-17.78, -4.95, 12.54], [-17.78, -2.07, 12.54], [-1.27, 0.0, 13.56], [-3.81, 0.0, 13.56], [-2.54, 4.97, 14.59], [-2.55, 2.07, 14.58], [-17.8, -3.52, 14.71], [-17.79, -6.01, 15.65], [-17.77, -1.04, 15.64], [-19.06, -3.48, 17.01], [-16.5, -3.55, 16.99], [-2.57, 5.88, 17.09], [-2.54, 1.23, 17.1], [-17.72, -0.95, 18.61], [-17.82, -6.11, 18.74], [-17.74, -3.51, 19.24], [-2.59, 2.21, 19.5], [-2.39, 4.98, 19.5], [-19.05, -0.0, 6.55], [-16.51, 0.0, 6.55], [-12.7, -2.06, 7.6], [-12.69, -4.96, 7.6], [-15.24, -3.51, 7.62], [-15.24, -6.0, 8.64], [-15.24, -1.03, 8.64], [-11.43, -3.51, 10.05], [-13.98, -3.51, 10.04], [-12.7, -1.19, 10.05], [-15.25, 1.19, 10.05], [-15.24, -1.01, 11.49], [-15.24, -6.01, 11.49], [-15.24, -3.51, 12.37], [-12.7, -4.95, 12.54], [-12.7, -2.07, 12.54], [-16.51, 0.0, 13.56], [-19.05, 0.0, 13.56], [-15.22, -2.07, 14.56], [-15.26, -4.97, 14.57], [-12.69, -3.53, 14.74], [-15.23, 0.99, 15.64], [-12.7, -1.05, 15.65], [-13.95, -3.57, 17.07], [-11.43, -3.57, 17.07], [-15.22, -1.26, 17.06], [-15.24, -5.87, 17.05], [-12.72, -1.02, 18.55], [-15.24, 0.93, 18.44], [-12.62, -3.56, 19.49], [-15.26, -5.04, 19.47], [-15.24, -2.27, 19.47], [-3.12, 6.24, 31.85], [-18.92, -0.0, 30.93], [-19.28, -2.13, 30.26], [-18.92, 0.01, 28.73], [-19.28, -2.13, 27.97], [-3.11, 6.28, 27.23], [-19.24, -2.15, 25.73], [-3.06, 6.26, 25.02], [-18.92, 0.09, 24.21], [-2.99, 6.22, 22.8], [-18.95, 0.1, 21.92], [-19.46, -2.0, 21.32], [-4.17, -0.2, 31.85], [-2.2, 0.58, 30.93], [-5.1, 5.48, 30.26], [-2.2, 0.59, 28.73], [-5.09, 5.48, 27.97], [-4.17, -0.16, 27.23], [-5.07, 5.43, 25.72], [-4.17, -0.19, 25.0], [-2.18, 0.54, 24.19], [-4.15, -0.29, 22.7], [-2.15, 0.26, 21.92], [-5.04, 5.3, 22.74], [-1.85, 2.73, 31.85], [-17.65, -3.52, 30.93], [-18.01, -5.64, 30.26], [-17.65, -3.51, 28.73], [-18.01, -5.64, 27.97], [-1.84, 2.77, 27.23], [-17.98, -5.67, 25.73], [-1.8, 2.7, 24.98], [-17.65, -3.41, 24.25], [-1.72, 2.68, 22.78], [-17.66, -3.31, 21.98], [-1.11, 1.33, 20.3], [-5.44, 3.32, 31.85], [-3.47, 4.09, 30.93], [-3.83, 1.97, 30.26], [-3.47, 4.1, 28.73], [-3.82, 1.97, 27.97], [-5.44, 3.36, 27.23], [-3.78, 1.91, 25.72], [-5.42, 3.23, 25.04], [-3.44, 4.07, 24.36], [-5.35, 2.99, 22.77], [-3.43, 3.98, 22.16], [-3.42, 1.89, 21.25], [-9.04, 3.9, 31.85], [-7.07, 4.68, 30.93], [-7.43, 2.55, 30.26], [-7.07, 4.69, 28.73], [-7.42, 2.56, 27.97], [-9.04, 3.94, 27.23], [-7.44, 2.52, 25.72], [-9.02, 3.93, 24.99], [-7.03, 4.66, 24.32], [-8.93, 3.84, 22.76], [-6.92, 4.43, 22.14], [-7.45, 2.32, 21.35], [-10.1, -2.54, 31.85], [-8.13, -1.76, 30.93], [-11.03, 3.14, 30.26], [-8.13, -1.75, 28.73], [-11.02, 3.14, 27.97], [-10.1, -2.5, 27.23], [-11.03, 3.18, 25.72], [-10.11, -2.37, 25.05], [-8.1, -1.69, 24.21], [-10.11, -2.2, 22.85], [-8.09, -1.78, 21.91], [-11.0, 3.23, 22.75], [-7.77, 0.39, 31.85], [-5.8, 1.17, 30.93], [-6.16, -0.96, 30.26], [-5.8, 1.18, 28.73], [-6.15, -0.96, 27.97], [-7.77, 0.43, 27.23], [-6.15, -0.98, 25.72], [-7.75, 0.41, 24.92], [-5.77, 1.13, 24.14], [-7.77, 0.35, 22.61], [-5.66, 1.02, 21.74], [-5.87, -1.26, 21.23], [-11.37, 0.97, 31.85], [-9.4, 1.75, 30.93], [-9.76, -0.37, 30.26], [-9.4, 1.76, 28.73], [-9.75, -0.37, 27.97], [-11.37, 1.01, 27.23], [-9.73, -0.3, 25.72], [-11.38, 1.02, 25.01], [-9.4, 1.79, 24.2], [-11.45, 1.0, 22.76], [-9.55, 1.8, 21.89], [-9.89, -0.94, 20.93], [-14.97, 1.56, 31.85], [-13.0, 2.34, 30.93], [-13.35, 0.21, 30.26], [-13.0, 2.35, 28.73], [-13.35, 0.21, 27.97], [-14.97, 1.6, 27.23], [-13.37, 0.29, 25.73], [-15.02, 1.64, 25.04], [-13.02, 2.5, 24.42], [-15.06, 1.8, 22.78], [-13.1, 2.72, 22.28], [-13.22, 0.91, 21.1], [-16.03, -4.88, 31.85], [-14.06, -4.1, 30.93], [-16.95, 0.8, 30.26], [-14.06, -4.09, 28.73], [-16.95, 0.8, 27.97], [-16.03, -4.84, 27.23], [-16.98, 0.84, 25.73], [-16.05, -4.81, 24.98], [-14.08, -3.93, 24.35], [-16.11, -4.72, 22.76], [-14.14, -3.75, 22.15], [-14.65, -5.7, 21.21], [-13.7, -1.95, 31.85], [-11.73, -1.17, 30.93], [-12.08, -3.3, 30.26], [-11.73, -1.16, 28.73], [-12.08, -3.3, 27.97], [-13.7, -1.91, 27.23], [-12.11, -3.22, 25.72], [-13.73, -1.77, 24.98], [-11.76, -1.02, 24.21], [-13.88, -1.53, 22.73], [-11.92, -0.96, 21.81], [-12.2, -2.95, 22.68], [-17.3, -1.37, 31.85], [-15.33, -0.59, 30.93], [-15.68, -2.72, 30.26], [-15.33, -0.58, 28.73], [-15.68, -2.71, 27.97], [-17.3, -1.33, 27.23], [-15.69, -2.67, 25.73], [-17.29, -1.27, 24.94], [-15.37, -0.4, 24.16], [-17.3, -1.16, 22.65], [-15.39, -0.16, 21.81], [-15.64, -2.31, 21.35]], "largest_force_eV_per_A": 0.075}, "notes_on_the_results": {"known_limit": "The crystals have begun to react or mix, which the values include, where atoms have lost at least half of their shortest bonds to their own crystal and are bonded to the other: 1 H of YH₂ (from Y to Ta). Where a line on other endings gives only their values, their warnings weren't printed. Such an ending may have a field, charge in its bands, next to no gap or rearranged atoms, as about half of those in a test of junctions did.", "warnings": ["The interface has rearranged, moving an atom of H in YH₂ by 1.5 Å. The work includes that, and another search could end elsewhere."]}, "run_times": ["structure search with the learned potential PET-MAD and D3 (272 atoms): 497 s on 16 vCPUs (AMD EPYC).", "r²SCAN+rVV10 relaxation of a slab in our DFT code, 7 runs (128 to 272 atoms): 85 to 1,094 s each on 16 vCPUs (AMD EPYC, Intel Xeon).", "r²SCAN+rVV10 single point of a slab in our DFT code, 7 runs (128 to 272 atoms): 49 to 468 s each on 16 vCPUs (AMD EPYC, Intel Xeon)."]}